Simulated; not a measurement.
{"formula": "CoPtSbO6", "space_group": "P4_2nm", "property": "Bader charges", "method": {"name": "r²SCAN+U (U = 2.3 eV on Co), with Bader's analysis of the density", "program": "our DFT code", "known_error": "In our tests on over 100 crystals, our DFT code's and VASP's mean charges of an element differed by 0.01 e in the median, and by about 0.3 e at most, in perchlorates, where our DFT code's match a calculation with all the electrons."}, "notes": ["A Bader charge is not an oxidation state: in a salt it's usually smaller, and in an alloy it also counts how the atoms share the space.", "Our own script averages the atoms' charges, and gives any maximum of the density on a bond between two like atoms of a non-metal or metalloid to those atoms.", "The values leave out spin–orbit coupling.", "The remaining notes are on the crystal's structure and ground state.", "In our tests on oxides, the gap in r²SCAN with a U missed measured ones by 0.5 eV on average, and was about as often too wide as too narrow.", "r²SCAN+U can choose the wrong magnetic order, or give one to a crystal that really has none."], "structure": {"cell": {"a": 4.573, "c": 9.337}, "sites": [["Co", "2a", 0, 0, 0], ["Pt", "2a", 0, 0, 0.335], ["Sb", "2a", 0, 0, 0.6698], ["O", "4c", 0.1917, 0.1917, 0.1668], ["O", "4c", 0.1927, 0.1927, 0.8354], ["O", "4c", 0.1945, 0.1945, 0.503]], "relaxed_in": "r²SCAN+U (U = 2.3 eV on Co)", "starting_structure": "a guess, made by putting other elements into another crystal's structure, and relaxing or resizing it with learned potentials"}, "values": {"mean_charges_e": {"Co": 1.79, "Pt": 1.75, "Sb": 3.05, "O": -1.1}, "mean_basin_volumes_Å3": {"Co": 7.6, "Pt": 12.3, "Sb": 9.2, "O": 11.4}}, "ground_state": {"method": "r²SCAN+U", "program": "our DFT code", "energy_above_hull_meV_per_atom": 12, "magnetic_order": "antiferromagnetic", "kind_of_order_is_decided_in_this_method": false}, "run_times": {"this_property": ["Our DFT code, r²SCAN+U single point with Bader charges (36 atoms, 96 k-points, spin-polarised): 86 s on 16 vCPUs (AMD EPYC)."]}}